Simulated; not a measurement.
{"formula": "Ag2SO4", "space_group": "Fddd", "property": "relaxed structure and ground state", "method": {"name": "AM05", "program": "VASP 6.6.1", "in_general": "The crystal is relaxed with density functional theory in VASP, a plane-wave PAW code, using AM05, a GGA functional, with spin. DFT starts from a learned potential's guess (PET-MAD or PET-OMat) where that lies near the starting structure, and from the starting structure too where the guess goes far. A few collinear magnetic orders are tried wherever a moment survives, and the relaxation keeps the starting symmetry unless such an order lowers it. All this is at 0 K, for perfectly ordered crystals, without zero-point energy, spin–orbit coupling, a Hubbard U or long-range dispersion forces. VASP gives the energies, forces and stresses, and our own optimiser moves the atoms and the cell, with the stress corrected for the finite cutoff."}, "structure": {"origin_choice": 2, "cell": {"a": 4.842, "b": 11.95, "c": 14.412}, "sites": [["Ag", "16g", -0.125, 0.375, 0.0669], ["S", "8a", 0.125, 0.125, 0.125], ["O", "32h", 0.051, 0.3035, 0.4359]], "relaxed_in": "AM05", "starting_structure": "a measured one from the Crystallography Open Database", "before_relaxation": {"space_group": "Fddd", "origin_choice": 2, "cell": {"a": 5.796, "b": 10.224, "c": 12.667}, "sites": [["Ag", "16f", 0.125, 0.4437, 0.125], ["S", "8a", 0.125, 0.125, 0.125], ["O", "32h", 0.0192, 0.2888, 0.4429]]}}, "values": {"volume_Å3_per_atom": 14.89, "density_g_per_cm3": 4.97, "band_gap_eV": 1.36, "least_direct_gap_eV": 1.39, "magnetic_order": "none"}, "measured": ["The calculation began from the structure of COD 1509700 (Brese et al., Journal of Solid State Chemistry, 1990, doi:10.1016/0022-4596(90)90310-T)."], "notes_on_the_results": {"notes": ["Relaxed Ag₂SO₄: space group Fddd, 14 atoms in the primitive cell, 14.89 Å³ per atom, 4.97 g/cm³", "Neighbours: Ag has 4 O (2 at 2.16 and 2 at 2.60 Å, the nearest two 178° apart) and 2 Ag at 2.94 Å [AgO₄, with angles of 76, 87, 102 and 178°]. S has 4 O at 1.49 Å. O has 1 S at 1.49 Å and 2 Ag at 2.16 and 2.60 Å.", "The strongest bonds, judged by their lengths, form a three-dimensional network, which would be layers without the Ag–O bonds of 2.60 Å or more.", "DFT ends in this structure from a learned potential's guess, which lay near the starting structure.", "Elemental S couldn't be calculated in AM05, so there is no formation energy.", "Elemental O couldn't be calculated in AM05, so there is no formation energy.", "Magnetism: no moments survive from a start with parallel spins.", "Band gap (AM05): 1.36 eV, indirect, from a point near k = (0.22, 0.96, 1) to Γ. The least direct gap is 1.39 eV, at Γ. Here k is in the reciprocal axes of the conventional cell."]}, "run_times": {"this_calculation": ["VASP, AM05 single point (14 atoms, 32 k-points, spin-polarised, light settings): 67 s on 16 vCPUs (AMD EPYC).", "The learned potential PET-OMat, finite-difference Hessian to precondition DFT's relaxation, 3 runs (14 atoms): 9 to 13 s each on 4 vCPUs, summing to 32 s.", "VASP, AM05 relaxation, 3 runs (14 atoms): from 70 s (24 k-points, 3 steps) to 17 min (32 k-points, 25 steps) on 16 vCPUs, summing to 22 min.", "VASP, AM05 single point with band energies (14 atoms, 48 k-points, bands at 127 k-points): 3.0 min on 16 vCPUs (Intel Xeon).", "Together these used 6.9 vCPU-hours."]}}